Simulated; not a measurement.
{"formula": "AuRh2Te4", "space_group": "C2/m", "property": "Mössbauer parameters", "of": {"nucleus": "197Au"}, "method": {"name": "r²SCAN", "program": "dft", "known_error": "Those of linear gold(I) were 11 to 38% too small, and those of square-planar gold(III) up to 1.9 mm/s off, most of all where the measured one is near zero."}, "notes": ["Spin–orbit coupling is left out, which can move the gradients at and beside Au and Te. In our tests it moved some heavy elements' by next to nothing, and Bi's in Bi₂Se₃ by over half."], "values": {"sites": {"Au": {"isomer_shift_mm_per_s": null, "quadrupole_splitting_mm_per_s": -1.57, "Vzz_1e21_V_per_m2": -14.8, "asymmetry": 0.04, "Vzz_axis": "towards a neighbouring Rh"}}}, "structure": {"cell": {"a": 13.443, "b": 4.168, "c": 7.013, "beta": 119.94}, "sites": [["Au", "2a", 0, 0, 0], ["Rh", "4i", 0.2472, 0, 0.2394], ["Te", "4i", 0.1407, 0, 0.7963], ["Te", "4i", 0.36, 0, 0.6838]], "relaxed_in": "r²SCAN", "starting_structure": "a calculated one from the Alexandria database"}, "ground_state": {"method": "r²SCAN", "program": "dft", "energy_above_hull_meV_per_atom": 110, "magnetic_order": "none"}, "notes_on_the_results": {"notes": ["The parameters are for atoms at rest. Velocities are for the γ ray of 77.3 keV. The splitting has the sign of eQVzz, for the ground level's tabulated quadrupole moment Q of +547 mb (Stone, IAEA, INDC(NDS)-0833, 2021).", "At Au the isomer shift comes out as −0.57 mm/s.", "By Löwdin's projections in the DFT code, Au's d orbitals hold 9.71 electrons, and dxy + dx²−y² − (dxz + dyz)/2 − dz² is −0.01, with z along the axis of Vzz. These counts move charge from anions to cations, so they compare only between sites with like neighbours, and to about 0.03 electron. A positive imbalance makes Vzz more positive, but uneven p orbitals, which aren't counted, often outweigh it.", "The isomer shift is against a source in Pt, from the density at the nucleus by a straight line that is fitted to the measured shifts of 12 sites. It misses those by nearly a fifth of their range, so the shift isn't given as a value."]}, "run_times": {"this_property": ["r²SCAN single point with electric field gradients (7 atoms, 2,400 k-points): 36 s on 16 vCPUs (Intel Xeon).", "r²SCAN single point with electric field gradients on a coarser k-mesh as a check (7 atoms, 1,125 k-points): 2.2 min on 4 vCPUs (Intel Xeon).", "r²SCAN single point (7 atoms, 560 k-points): 10 s on 16 vCPUs (AMD EPYC).", "Together these used 21 vCPU-minutes."]}}